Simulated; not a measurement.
{"material": "amorphous SiO₂/largely crystalline HfO₂ with an oxide layer of 50% Sc and 50% Te", "family": "dipole layers between amorphous silica and largely crystalline hafnia", "design": {"dopant": "Sc", "codopant": "Te", "share": 50}, "added_cations_1e14_per_cm2": {"Sc": 3.63, "Te": 3.63}, "method": "Learned potentials made this structure. NEP89 quenched the two films, and PET-MAD relaxed them, and then, with every mass set to 25 u, melted the middle of the stack at 5000 K, held it at 3200 K for 4.5 ps, cooled it to 1400 K in 9 ps and then to 100 K, and relaxed it. r²SCAN at 500 eV (PAW, Γ point, dipole correction) then relaxed it for up to 12 steps, towards 0.12 eV/Å. Atoms tagged 0 stayed where the potentials put them, and those tagged 2 moved as one body. The undoped stacks' and crystalline oxides' values were calculated beforehand in the DFT code, with the same PAW files. A threshold shift is the vacuum step of a blank, which is the same stack with a layer of HfO₂, less this stack's.", "check_against_measurements": "This method missed its check: for six elements, differences between mean shifts were 0.32 V off, where 0.25 was allowed and predicting no change gives 0.44. That supports a large change's direction, and not its size. The other quantities are unchecked. Measured with Sc alone, in other stacks: −0.05 V for a whole film of its oxide, with fixed charge taken out (Adachi et al., ECS Transactions 11(4), 157, 2007). No measured shift was compared for Te.", "limits": "There is no silicon channel, gate metal or fixed charge, and the layer was put at the interface by hand. The potentials have no explicit long-range electrostatics. PET-MAD's energies favour large dipoles more than r²SCAN's do, so it probably exaggerates differences between layers. The slab's free faces can set its gap. The melt's height is fixed by an assumed volume for each oxide, which the added thickness mostly repeats.", "note": "This is one small glass. Its step scatters from glass to glass by 0.6 to 1.2 V, depending on the layer, so only the mean of many is a prediction. A state's shares are as the DFT code divides it among the atoms, and another division would give other shares.", "zero_of_the_shifts": "The blank only adds HfO₂ to HfO₂, which should shift nothing, yet its vacuum step lies 0.26 ± 0.05 V from that of the stack with no layer, for an unknown cause. So the zero of these shifts is unsure by about that much, and those from the blank were mostly more negative than the measured ones.", "threshold_shift_of_all_cells_V": {"mean": -0.511, "standard_error": 0.065, "cells": 126, "mean_from_the_stack_with_no_layer": -0.248}, "r2SCAN": {"vacuum_step_hafnia_less_silica_eV": -0.956, "slab_gap_eV": 3.307, "highest_filled_state_shares": {"O": 0.96, "Si": 0.0, "Hf": 0.04, "Te": 0.0, "Sc": 0.0}, "lowest_empty_state_shares": {"O": 0.44, "Si": 0.0, "Hf": 0.07, "Te": 0.47, "Sc": 0.01}, "threshold_shift_V": -0.652, "largest_force_left_eV_per_angstrom": 0.058, "dopants": {"Sc": {"effective_coordination_number": 5.13, "oxygen_bond_angstrom": 2.071, "share_of_its_oxygens_on_Si": 0.38, "share_of_its_oxygens_on_Hf": 0.62}, "Te": {"effective_coordination_number": 3.09, "oxygen_bond_angstrom": 1.902, "share_of_its_oxygens_on_Si": 0.17, "share_of_its_oxygens_on_Hf": 0.58}}, "Si_O_Si_bridges": 43, "oxygens_on_one_Si": 10, "O_O_bonds": 0}, "structure_from_the_learned_potentials": {"cell_angstrom": [10.5, 10.5, 29.0], "elements": "O O O Si O Si O Si O O O Si Si O Si O Si O O Si O O O Si Si O O O Si Si O Si O Si O Si O Si O Si O O Si O Si O O O O Si O O O O O O O O O O Si O Si O Si O O O O O Si O Hf Hf O Hf O O O O O O Hf O Hf Hf O Hf O Hf O O O O O Hf Hf Hf O O Hf O Hf O O O O Hf Hf O O O Hf O O O Hf O O Hf O O O Hf O O O O O O Hf O Hf O O O Hf O O Hf O O Hf O Te O O Sc O O O O Te O O O O Te O Sc Sc O O Te O Sc", "tags": "1110100110100011111010010000001110010101011001001011010100111100100011102221121221221211112211121112121211212121221211222122212121112122121212211111111111111111111111", "positions_angstrom": [[2.259, 5.668, 9.726], [9.609, 10.379, 11.646], [4.78, 0.129, 9.785], [3.048, 6.274, 8.446], [5.598, 5.739, 9.771], [3.704, 4.766, 5.98], [3.866, 1.414, 7.491], [3.677, 10.379, 10.947], [0.136, 8.267, 12.755], [5.513, 8.206, 5.366], [6.218, 4.704, 12.123], [8.765, 9.824, 6.299], [5.03, 0.634, 8.308], [2.208, 0.648, 5.542], [0.851, 8.403, 14.22], [9.246, 4.261, 13.244], [5.641, 7.172, 9.009], [8.483, 7.991, 11.375], [8.428, 1.543, 9.84], [8.962, 6.721, 6.49], [0.527, 7.099, 15.206], [8.94, 5.704, 7.769], [10.147, 10.12, 5.454], [1.294, 4.372, 9.977], [7.987, 1.631, 8.285], [7.657, 6.452, 5.519], [0.04, 3.918, 8.927], [5.44, 9.821, 7.416], [5.764, 9.775, 5.809], [8.961, 4.293, 8.566], [5.96, 7.522, 15.39], [6.923, 8.44, 11.527], [10.143, 2.364, 11.62], [3.611, 1.467, 5.891], [2.461, 5.691, 5.378], [4.807, 4.673, 13.128], [8.666, 0.412, 7.488], [9.752, 1.156, 10.669], [1.766, 6.825, 7.624], [1.035, 9.88, 9.212], [6.324, 6.992, 7.563], [7.808, 4.338, 9.832], [3.702, 2.93, 10.974], [6.371, 1.542, 8.358], [6.106, 6.777, 5.958], [7.378, 10.387, 14.76], [8.414, 3.063, 7.636], [5.112, 5.533, 5.555], [2.415, 9.856, 10.065], [1.471, 6.856, 6.015], [6.287, 8.207, 10.048], [0.147, 8.7, 9.962], [4.819, 0.511, 5.214], [3.676, 3.974, 12.23], [8.879, 8.308, 6.895], [5.172, 3.234, 10.264], [3.632, 4.993, 7.601], [3.628, 3.132, 5.568], [2.392, 3.162, 10.043], [1.171, 3.151, 13.576], [9.893, 8.8, 11.421], [6.23, 7.762, 12.813], [1.202, 9.896, 5.961], [1.726, 8.403, 5.481], [6.276, 4.445, 10.439], [1.096, 9.805, 7.565], [4.09, 7.516, 8.644], [7.354, 10.024, 5.482], [7.162, 1.968, 12.807], [3.56, 1.421, 11.546], [0.021, 3.65, 12.503], [10.402, 6.494, 5.748], [4.105, 9.471, 23.352], [9.361, 9.466, 23.364], [5.251, 0.718, 23.786], [2.625, 9.15, 19.604], [3.368, 4.6, 16.903], [0.325, 2.466, 21.967], [0.368, 0.82, 9.545], [5.577, 5.97, 21.967], [5.247, 4.221, 23.781], [4.023, 7.584, 19.249], [4.101, 5.968, 23.351], [8.107, 2.466, 21.781], [5.671, 2.531, 18.939], [1.442, 0.718, 22.249], [9.347, 0.818, 19.879], [0.112, 6.128, 19.592], [6.862, 3.902, 20.055], [8.633, 2.776, 19.902], [0.328, 9.468, 21.969], [8.102, 5.97, 21.78], [1.66, 0.419, 20.108], [1.508, 4.61, 19.922], [8.054, 2.336, 17.984], [1.437, 7.717, 22.245], [5.025, 5.451, 15.995], [2.623, 3.639, 18.552], [6.722, 7.746, 20.137], [2.811, 0.723, 23.725], [10.284, 8.346, 16.94], [0.004, 7.712, 23.779], [5.282, 6.161, 19.626], [5.247, 7.718, 23.783], [3.887, 9.836, 18.164], [2.689, 1.932, 15.63], [8.065, 0.718, 23.742], [4.952, 8.371, 17.237], [4.102, 2.468, 23.354], [3.763, 2.006, 18.56], [2.85, 5.965, 21.762], [5.793, 6.435, 17.724], [1.438, 4.216, 22.247], [2.856, 9.479, 21.764], [9.256, 10.239, 17.472], [5.582, 9.471, 21.972], [0.352, 0.626, 18.629], [3.653, 7.052, 16.259], [2.808, 4.219, 23.72], [9.359, 2.464, 23.364], [0.322, 5.965, 21.964], [9.371, 7.971, 19.06], [8.062, 7.719, 23.737], [6.693, 4.219, 22.263], [0.004, 4.215, 23.782], [1.022, 2.344, 17.983], [2.855, 2.466, 21.763], [4.568, 9.661, 15.641], [2.808, 7.72, 23.715], [6.662, 1.049, 19.996], [7.96, 9.251, 19.532], [8.481, 7.588, 16.397], [9.356, 5.964, 23.363], [6.782, 9.415, 17.805], [8.061, 4.217, 23.737], [8.111, 9.476, 21.781], [7.51, 0.494, 16.669], [0.008, 0.715, 23.784], [1.402, 7.658, 20.191], [6.697, 0.719, 22.266], [0.722, 6.554, 17.736], [5.581, 2.468, 21.973], [6.692, 7.719, 22.264], [9.438, 4.5, 19.408], [6.204, 0.471, 13.31], [6.958, 10.064, 11.834], [0.662, 4.691, 11.438], [3.927, 0.764, 16.74], [0.837, 4.23, 16.032], [5.366, 3.852, 14.419], [2.415, 8.447, 13.989], [7.301, 5.356, 15.169], [0.926, 2.48, 15.381], [1.25, 9.384, 18.03], [8.012, 2.655, 15.493], [4.411, 4.337, 19.43], [0.198, 9.489, 15.252], [8.035, 3.983, 16.858], [4.17, 9.442, 12.142], [4.306, 8.249, 13.908], [1.861, 5.96, 16.197], [4.321, 6.013, 13.892], [5.796, 1.392, 17.116], [7.71, 7.236, 14.723], [6.168, 3.972, 17.208], [7.461, 3.677, 13.719]]}, "structure_after_r2SCAN": {"cell_angstrom": [10.5, 10.5, 29.0], "elements": "O O O Si O Si O Si O O O Si Si O Si O Si O O Si O O O Si Si O O O Si Si O Si O Si O Si O Si O Si O O Si O Si O O O O Si O O O O O O O O O O Si O Si O Si O O O O O Si O Hf Hf O Hf O O O O O O Hf O Hf Hf O Hf O Hf O O O O O Hf Hf Hf O O Hf O Hf O O O O Hf Hf O O O Hf O O O Hf O O Hf O O O Hf O O O O O O Hf O Hf O O O Hf O O Hf O O Hf O Te O O Sc O O O O Te O O O O Te O Sc Sc O O Te O Sc", "tags": "1110100110100011111010010000001110010101011001001011010100111100100011102221121221221211112211121112121211212121221211222122212121112122121212211111111111111111111111", "positions_angstrom": [[2.28, 5.672, 9.725], [9.657, 10.374, 11.604], [4.769, 0.139, 9.773], [3.048, 6.274, 8.446], [5.583, 5.735, 9.729], [3.704, 4.766, 5.98], [3.866, 1.414, 7.491], [3.672, 10.389, 10.93], [0.218, 8.208, 12.557], [5.513, 8.206, 5.366], [6.231, 4.706, 12.014], [8.765, 9.824, 6.299], [5.03, 0.634, 8.308], [2.208, 0.648, 5.542], [0.922, 8.391, 14.01], [9.341, 4.351, 13.199], [5.632, 7.17, 8.986], [8.504, 7.998, 11.26], [8.443, 1.536, 9.828], [8.962, 6.721, 6.49], [0.59, 7.089, 14.982], [8.94, 5.704, 7.769], [10.147, 10.12, 5.454], [1.311, 4.374, 9.932], [7.987, 1.631, 8.285], [7.657, 6.452, 5.519], [0.04, 3.918, 8.927], [5.44, 9.821, 7.416], [5.764, 9.775, 5.809], [8.961, 4.293, 8.566], [6.114, 7.547, 15.177], [6.952, 8.454, 11.413], [10.112, 2.398, 11.596], [3.611, 1.467, 5.891], [2.461, 5.691, 5.378], [4.845, 4.642, 13.021], [8.666, 0.412, 7.488], [9.774, 1.172, 10.651], [1.766, 6.825, 7.624], [1.049, 9.911, 9.191], [6.324, 6.992, 7.563], [7.806, 4.334, 9.807], [3.696, 2.924, 10.902], [6.371, 1.542, 8.358], [6.106, 6.777, 5.958], [7.515, 10.442, 14.487], [8.414, 3.063, 7.636], [5.112, 5.533, 5.555], [2.408, 9.837, 10.071], [1.471, 6.856, 6.015], [6.304, 8.239, 9.949], [0.124, 8.722, 9.841], [4.819, 0.511, 5.214], [3.686, 3.982, 12.139], [8.879, 8.308, 6.895], [5.162, 3.216, 10.18], [3.632, 4.993, 7.601], [3.628, 3.132, 5.568], [2.395, 3.154, 9.963], [1.261, 3.138, 13.435], [9.908, 8.8, 11.306], [6.281, 7.728, 12.671], [1.202, 9.896, 5.961], [1.726, 8.403, 5.481], [6.26, 4.428, 10.356], [1.096, 9.805, 7.565], [4.09, 7.516, 8.644], [7.354, 10.024, 5.482], [7.219, 2.016, 12.533], [3.534, 1.433, 11.507], [0.075, 3.681, 12.448], [10.402, 6.494, 5.748], [4.356, 9.539, 22.991], [9.613, 9.534, 23.003], [5.503, 0.786, 23.425], [2.822, 9.209, 19.262], [3.523, 4.645, 16.646], [0.576, 2.534, 21.607], [0.409, 0.86, 9.538], [5.828, 6.038, 21.606], [5.499, 4.288, 23.42], [4.244, 7.671, 18.958], [4.352, 6.035, 22.991], [8.359, 2.534, 21.42], [5.872, 2.58, 18.656], [1.694, 0.786, 21.889], [9.599, 0.877, 19.596], [0.287, 6.188, 19.301], [7.105, 3.939, 19.717], [8.886, 2.82, 19.549], [0.579, 9.536, 21.608], [8.354, 6.037, 21.42], [1.887, 0.493, 19.753], [1.693, 4.634, 19.64], [8.345, 2.359, 17.632], [1.688, 7.784, 21.885], [5.193, 5.477, 15.798], [2.835, 3.689, 18.294], [6.93, 7.817, 19.792], [3.062, 0.79, 23.364], [10.42, 8.322, 16.703], [0.256, 7.78, 23.418], [5.47, 6.226, 19.359], [5.498, 7.786, 23.422], [4.077, 9.915, 17.853], [2.825, 1.944, 15.364], [8.317, 0.786, 23.382], [5.152, 8.422, 16.99], [4.353, 2.535, 22.993], [3.974, 2.062, 18.25], [3.102, 6.032, 21.402], [5.977, 6.466, 17.471], [1.69, 4.284, 21.886], [3.107, 9.547, 21.404], [9.379, 10.218, 17.278], [5.834, 9.539, 21.612], [0.557, 0.65, 18.309], [3.82, 7.12, 16.028], [3.059, 4.287, 23.36], [9.61, 2.531, 23.003], [0.574, 6.033, 21.603], [9.568, 7.978, 18.785], [8.313, 7.786, 23.377], [6.944, 4.286, 21.902], [0.256, 4.283, 23.421], [1.227, 2.372, 17.666], [3.106, 2.534, 21.402], [4.742, 9.702, 15.358], [3.06, 7.788, 23.354], [6.921, 1.076, 19.643], [8.169, 9.338, 19.184], [8.598, 7.567, 16.173], [9.608, 6.032, 23.002], [6.939, 9.479, 17.498], [8.312, 4.285, 23.376], [8.362, 9.544, 21.421], [7.706, 0.562, 16.384], [0.26, 0.783, 23.424], [1.621, 7.708, 19.844], [6.948, 0.787, 21.906], [0.936, 6.585, 17.46], [5.833, 2.536, 21.613], [6.943, 7.787, 21.903], [9.654, 4.54, 19.011], [6.278, 0.55, 13.132], [6.989, 10.069, 11.702], [0.698, 4.716, 11.382], [4.128, 0.83, 16.438], [1.001, 4.272, 15.815], [5.453, 3.814, 14.278], [2.488, 8.414, 13.832], [7.385, 5.383, 14.907], [1.062, 2.501, 15.244], [1.425, 9.414, 17.703], [8.129, 2.664, 15.197], [4.614, 4.388, 19.148], [0.254, 9.492, 15.008], [8.245, 4.012, 16.54], [4.24, 9.478, 12.101], [4.394, 8.234, 13.804], [2.042, 6.01, 15.892], [4.375, 5.983, 13.781], [6.007, 1.444, 16.836], [7.844, 7.241, 14.496], [6.405, 4.008, 16.976], [7.537, 3.697, 13.486]]}, "run_times": ["melt and quench of 2 cells with the learned potential PET-MAD, 64 runs (166 atoms): 2,055 to 4,814 s each on 4 vCPUs (AMD EPYC, Intel Xeon).", "r²SCAN relaxation, 128 runs (166 atoms): 116 to 928 s each on 16 vCPUs (AMD EPYC, Intel Xeon).", "HSE06 single point, 4 runs (166 atoms): 445 to 542 s each on 16 vCPUs (AMD EPYC)."]}